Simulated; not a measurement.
{"formula": "AlGeTe3", "space_group": "P-31m", "property": "surface energy and band edges", "of": {"face": "(1 0 -1 1)", "termination": "Te, with Ge at 0.23 Å beneath it as cut"}, "method": {"name": "r²SCAN+rVV10 on a slab, with HSE06 for the band edges that are marked so", "program": "dft", "known_error": "In our tests on ten faces, ionisation energies were on average 0.4 eV off in HSE06 and 0.8 in r²SCAN, and up to 1.1 and 1.7 too low (MgO), and seven faces' affinities 0.3 and 0.4 eV off on average, and up to 0.9 and 1.2; the surface energy is untested."}, "notes": ["The band edges given are the crystal's own.", "Broken Ge–Ge bonds may be left dangling, and a face that rebonds can have a far lower energy and other band edges.", "The surface stress is rough: in our test on one face of a metal, it went from 0.8 to 1.9 N/m with the mesh and the thickness.", "Layers, chains or molecules can stay where the learned potential left them, with forces under the limit, so the outer atoms' moves are unsure.", "The cut breaks 3.1 Al–Te (2.84 Å), 3.1 Ge–Te (2.58 Å) and 1.5 Ge–Ge (2.38 Å) bonds per nm², for the two new faces together.", "The slab is bare and stoichiometric. A learned potential (PET-OMat) chose its cut and starting positions, from which r²SCAN+rVV10 relaxed it, with its middle held. A reconstruction may have been missed.", "The remaining notes are on the crystal's structure and ground state.", "The gap in r²SCAN+rVV10 is typically 20 to 30% too narrow, by our tests.", "With spin–orbit coupling a gap in r²SCAN+rVV10 is usually too narrow, so it needn't be nearer the real one than the gap without."], "caution": "Some of these results are doubtful; see the notes after them.", "structure": {"cell": {"a": 6.935, "c": 7.166}, "sites": [["Al", "2c", "1/3", "2/3", 0], ["Ge", "2e", 0, 0, 0.1662], ["Te", "6k", 0.3623, 0, 0.2469]], "relaxed_in": "r²SCAN+rVV10", "starting_structure": "a calculated one, made by putting other elements into a structure from the Materials Project or the Crystallography Open Database and relaxing it with the learned potential PET-OMat", "slab": {"atoms": 50, "thickness_A": 23.0, "surface_cell": {"a": 6.93, "b": 9.97, "gamma": 69.7}}}, "values": {"surface_energy_J_per_m2": 0.47, "ionisation_energy_eV": 5.62, "electron_affinity_eV": 4.26, "ionisation_energy_hse06_eV": 5.78, "electron_affinity_hse06_eV": 4.12, "work_function_eV": 4.86, "gap_at_face_eV": 0.0, "tensile_surface_stress_averaged_over_directions_N_per_m": 0.1, "outer_atoms_move_out_from_slab_middle_A": {"Te": 0.08}}, "ground_state": {"method": "r²SCAN+rVV10", "program": "dft", "energy_above_hull_meV_per_atom": 0, "magnetic_order": "none"}, "notes_on_the_results": {"notes": ["Relaxing moves Te atoms by up to 1.3 Å, so the values are of a face that has rearranged, and may no longer end as it was cut.", "The face has states of its own at the Fermi level. Moments or a larger reconstruction could open a gap and lower the energy.", "HSE06 was run on a mesh that is coarse for a slab with no gap, so its band edges are less sure.", "The values leave out spin–orbit coupling, which takes the crystal's gap from 1.36 to 1.12 eV, and can move both band edges.", "Another cut of this face gives 0.34 J/m²."]}, "run_times": {"this_property": ["The learned potential PET-OMat, first guess at the structure, which DFT may not use (10 atoms): 10 s on 4 vCPUs (AMD EPYC).", "The learned potential PET-OMat, screening and relaxations of candidate slabs, 3 runs (at most 128 atoms): from 60 s (1 face) to 4.3 min (13 faces) on 16 vCPUs (AMD EPYC), summing to 7.4 min.", "r²SCAN+rVV10 relaxation in a fixed cell, 2 runs (cell with vacuum): 8 s (20 atoms, 9 k-points, 4 steps) and 23 s (50 atoms, 3 k-points, 5 steps) on 16 vCPUs (AMD EPYC).", "r²SCAN+rVV10 single point, 3 runs: from 7 s (10 atoms, 36 k-points) to 20 s (10 atoms, 66 k-points) on 4 vCPUs (AMD EPYC), summing to 38 s.", "r²SCAN+rVV10 single point (50 atoms, 6 k-points, cell with vacuum): 4 s on one H100 GPU.", "r²SCAN+rVV10 relaxation in a fixed cell (30 atoms, 9 k-points, cell with vacuum, 2 steps): 17 s on 4 vCPUs (AMD EPYC 9R45).", "r²SCAN+rVV10 relaxation in a fixed cell, 6 runs (cell with vacuum): from 32 s (30 atoms, 6 k-points, 7 steps) to 2.3 min (50 atoms, 24 k-points, 7 steps) on 16 vCPUs (AMD EPYC), summing to 6.9 min.", "r²SCAN+rVV10 single point, 3 runs: from 9 s (20 atoms, 4 k-points, cell with vacuum) to 31 s (30 atoms, 9 k-points, cell with vacuum) on 4 vCPUs, summing to 51 s.", "r²SCAN+rVV10 single point, 9 runs: from 11 s (30 atoms, 4 k-points, cell with vacuum) to 2.1 min (50 atoms, 48 k-points, cell with vacuum) on 16 vCPUs (AMD EPYC), summing to 6.4 min.", "r²SCAN+rVV10 single point with band energies, 3 runs (cell with vacuum): from 14 s (30 atoms, 9 k-points, bands at 7 k-points) to 2.5 min (80 atoms, 6 k-points, bands at 11 k-points) on 16 vCPUs (AMD EPYC), summing to 3.8 min.", "r²SCAN+rVV10 single point with band energies, 2 runs (10 atoms, bands at 1 k-point): 4 s (3×3×3 k-mesh) and 6 s (4×4×4 k-mesh) on 4 vCPUs.", "HSE06 single point with band energies (10 atoms, 4×4×4 k-mesh, bands at 4 k-points): 25 s on 16 vCPUs (AMD EPYC).", "HSE06 single point, 4 runs (cell with vacuum): from 13 s (20 atoms, 4 k-points) to 2.4 min (30 atoms, 9 k-points) on 16 vCPUs, summing to 5.4 min.", "Together these used 8.3 vCPU-hours and 4 s of an H100.", "These runs were for 4 cuts of its faces together."]}}